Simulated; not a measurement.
{"formula": "CeCrOS2", "space_group": "C2/m", "property": "magnetic ground state among collinear orders", "method": {"name": "r²SCAN", "program": "dft", "known_error": "On compounds of Ce, Yb and the actinides in our tests, it told rightly whether a magnet has a net moment or is an antiferromagnet in 29 of 41, and gave moments to 30 of 43 that have no magnetic order."}, "notes": ["The moments are spins alone, and a site's is that within a sphere whose radius is about 0.4 of its atom's shortest bond.", "A label such as Cr1 counts that element's sites, in the structure's order.", "The polarisation is averaged over about 0.1 eV.", "r²SCAN leaves the 4f electron of trivalent Ce at the Fermi level, which can make an insulator a metal. A partly filled 4f shell has several states in r²SCAN, and a calculation can end in one that is up to 0.1 eV per atom above the lowest.", "Without a U, r²SCAN can turn an insulating sulfide or selenide with moments into a metal, as r²SCAN did GaV₄S₈ in our tests, though most such metals had no gap in HSE06 either.", "r²SCAN can give a metal moments that are too large, or that the real one lacks, and can choose the wrong order.", "The moment on Ce is the spin alone, without the orbital moment, which opposes the spin and is usually larger."], "caution": "Some of these results are doubtful; see the notes after them.", "structure": {"cell": {"a": 11.467, "b": 3.722, "c": 7.96, "beta": 90.09}, "sites": [["Ce", "4i", 0.2326, 0, 0.7064], ["Cr", "2a", 0, 0, 0], ["Cr", "2d", 0, 0.5, 0.5], ["O", "4i", 0.333, 0, 0.4398], ["S", "4i", 0.0425, 0, 0.3022], ["S", "4i", 0.3644, 0, 0.0297]], "relaxed_in": "r²SCAN", "starting_structure": "a measured one from the Crystallography Open Database"}, "values": {"magnetic_order": "ferromagnetic", "kind_of_order_is_decided_in_this_method": false, "net_moment_μB_per_formula_unit": 4.0, "magnetisation_T": 0.55, "site_moments_μB": {"Ce": 0.86, "Cr1": 2.84, "Cr2": 2.54, "S1": -0.07, "S2": -0.06}, "spin_polarisation_at_fermi_level_percent": 100, "whole_band_gap_of_the_insulating_spin_eV": 1.09, "list_of_orders": [{"order": "spins opposed in none of the Cr1–Cr1 pairs at 3.72 Å, none of the Cr1–Cr2 pairs at 4.39 Å, none of the Cr1–Cr1 pairs at 6.03 Å, all of the Ce–Ce pairs at 3.80 Å and half of the Ce–Cr2 pairs at 3.48 Å", "energy_meV_per_magnetic_atom": -20}, {"order": "spins opposed in none of the Cr1–Cr1 pairs at 3.72 Å, none of the Cr1–Cr2 pairs at 4.39 Å, all of the Cr1–Cr1 pairs at 6.03 Å, all of the Ce–Ce pairs at 3.80 Å and none of the Ce–Cr2 pairs at 3.48 Å", "energy_meV_per_magnetic_atom": -18.5}, {"order": "Ce opposed to Cr (spins opposed in none of the Cr1–Cr1 pairs at 3.72 Å, none of the Cr1–Cr2 pairs at 4.39 Å, none of the Cr1–Cr1 pairs at 6.03 Å, none of the Ce–Ce pairs at 3.80 Å and all of the Ce–Cr2 pairs at 3.48 Å)", "energy_meV_per_magnetic_atom": -13.1}, {"order": "parallel spins", "energy_meV_per_magnetic_atom": 0}, {"order": "spins opposed in all of the Cr1–Cr1 pairs at 3.72 Å, half of the Cr1–Cr2 pairs at 4.39 Å, half of the Cr1–Cr1 pairs at 6.03 Å, half of the Ce–Ce pairs at 3.80 Å and all of the Ce–Cr2 pairs at 3.48 Å", "energy_meV_per_magnetic_atom": 25}]}, "ground_state": {"method": "r²SCAN", "program": "dft", "energy_above_hull_meV_per_atom": 0}, "notes_on_the_results": {"notes": ["By their coarse meshes of k-points, the list's energies can be several meV off.", "The magnetic order is undecided, since the runs disagree on how the lowest states rank. The values are for one of them.", "This is the lowest state found from 15 collinear starts. The list's distances and energies, per Ce or Cr atom, are from rougher runs with fewer k-points, on the structure relaxed from parallel spins. With the two compared states relaxed and with the full k-points, the lowest of them no longer lies lower. The list leaves out further states, from −10.0 up.", "The list's differences are far larger than the final runs', so its states probably have other fillings of the orbitals, and those differences aren't couplings of the spins.", "It is a half-metal, with its gap in the minority spin."]}}